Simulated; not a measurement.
{"formula": "Mg2ZnO3", "space_group": "Cmc2_1", "property": "orbital make-up of the electronic states", "method": {"name": "r²SCAN, with Löwdin's projections of the states", "program": "our DFT code", "known_error": "In our tests on 61 crystals, our DFT code and VASP agreed within 0.05 eV on a centre and 1 point on a share nine times in ten, but another choice of orbitals often changes a share by 10 to 60% of itself, and typically moves a centre by 0.1 eV, or by 0.3 for an early metal's d and 0.7 for a metal's p."}, "notes": ["Our DFT code projects the states on free atoms' orbitals, made orthogonal by Löwdin's method, and our own script averages over energy, so counts and shares are approximate.", "A shell's centre is the mean energy of the middle 80% of its filled states, over all its element's atoms, and its marks are the means around their 10% and 90% points. Its count includes its share of the bonds, so a formally empty shell has one too.", "What a shell has below the lowest energy that is counted, as in the 2s bands of N, O and F, is left out, so its count can be short.", "In our tests against measurement (in arXiv:1505.05245 and arXiv:2007.11150), r²SCAN put the d states of Zn and Cd 1.6 to 3.2 eV too high.", "Energies are from the valence-band top, and states are counted down to −12 eV, or −17 for Zn 3d. A shell may have gaps between its marks, so its centre is a mean and needn't be a level. Weight in a distant band can pull a mark far out, and the centre too.", "The shares of the highest filled and the lowest empty state are means over any states that are degenerate with them. Those within 0.3 eV can differ, since a flatter band nearby can outweigh that state.", "The remaining notes are on the crystal's structure and ground state.", "The gap in r²SCAN is typically 20 to 30% too narrow, by our tests."], "caution": "Some of these results are doubtful; see the notes after them.", "values": {"filled_shells": {"Zn 3d": {"electrons_per_atom": 9.9, "centre_eV": -3.88, "lower_mark_eV": -4.6, "upper_mark_eV": -1.3}, "O 2p": {"electrons_per_atom": 5.5, "centre_eV": -1.84, "lower_mark_eV": -4.2, "upper_mark_eV": -0.4}}, "shares_within_0.3_eV_of_the_valence_band_top_percent": {"O 2p": 81, "Zn 3d": 17, "the rest": 2}, "shares_within_0.3_eV_of_the_conduction_band_bottom_percent": {"O 2p": 6, "the rest": 94}, "shares_of_the_highest_filled_state_percent": {"O 2p": 85, "Zn 3d": 13, "the rest": 2}, "shares_of_the_lowest_empty_state_percent": {"O 2p": 3, "the rest": 97}}, "structure": {"cell": {"a": 9.781, "b": 5.645, "c": 5.131}, "sites": [["Mg", "8b", 0.1663, 0.168, 0], ["Zn", "4a", 0, 0.3324, 0.4979], ["O", "4a", 0, 0.3329, 0.8865], ["O", "8b", 0.1677, 0.1648, 0.3856]], "relaxed_in": "r²SCAN", "starting_structure": "a calculated one from the Alexandria database"}, "ground_state": {"method": "r²SCAN", "program": "our DFT code", "energy_above_hull_meV_per_atom": 72, "magnetic_order": "none"}, "notes_on_the_results": {"notes": ["The rest of the states lies in shells that aren't named, such as most elements' outer s, or in no orbital, as between the atoms. At the conduction-band bottom it is so large that the named shells are a poor description. Most metals' empty p shells aren't projected on, so their neighbours' counts and shares take in part of that weight.", "The remaining notes are on the crystal's structure and ground state.", "Another structure of this formula, one from the Materials Project in space group P-3m1, lies 38 meV per atom below the crystal."]}, "run_times": {"this_property": ["Our DFT code, r²SCAN single point with density of states (12 atoms, 5×5×5 k-mesh, 1,584-point k-mesh for the density of states): 18 s on 16 vCPUs (AMD EPYC)."]}}